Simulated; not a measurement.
{"formula": "MoIr3", "space_group": "Pmmn", "property": "electric field gradients and quadrupole couplings", "method": {"name": "r²SCAN", "program": "dft", "known_error": "These runs use's own PAW data, which differ from the ground state's."}, "notes": ["The gradients are for atoms at rest. Vzz is the tensor's principal value of largest size. A coupling is the size of eQVzz/h, for the isotope's tabulated quadrupole moment Q (Stone, IAEA, INDC(NDS)-0833, 2021). A site's number counts its element's sites in the structure's order.", "Spin–orbit coupling is left out, which can move the gradients at and beside Ir. In our tests it moved some heavy elements' by next to nothing, and Bi's in Bi₂Se₃ by over half."], "caution": "Some of these results are doubtful; see the notes after them.", "values": {"sites": {"Mo": {"Vzz_1e21_V_per_m2": 1.89, "asymmetry": 0.09, "isotope": "95Mo", "quadrupole_coupling_size_MHz": 1.01, "highest_NQR_line_MHz": 0.302}, "Ir1": {"Vzz_1e21_V_per_m2": 3.83, "asymmetry": 0.66, "Vzz_axis": "along b (towards a neighbouring Mo)", "isotope": "191Ir", "quadrupole_coupling_size_MHz": 75.5, "highest_NQR_line_MHz": 40.4}, "Ir2": {"Vzz_1e21_V_per_m2": 3.81, "asymmetry": 0.14, "Vzz_axis": "at 55° to its shortest bond (to Ir)", "isotope": "191Ir", "quadrupole_coupling_size_MHz": 75.2, "highest_NQR_line_MHz": 37.7}}}, "structure": {"origin_choice": 2, "cell": {"a": 4.359, "b": 5.514, "c": 4.799}, "sites": [["Mo", "2a", 0.25, 0.25, 0.1678], ["Ir", "2b", 0.25, 0.75, 0.1658], ["Ir", "4e", 0.25, 0.0045, 0.6697]], "relaxed_in": "r²SCAN", "starting_structure": "a calculated one from the Alexandria database"}, "ground_state": {"method": "r²SCAN", "program": "dft", "energy_above_hull_meV_per_atom": 29, "magnetic_order": "none"}, "notes_on_the_results": {"notes": ["By Löwdin's projections in the DFT code, Ir1's d orbitals hold 7.86 electrons, and dxy + dx²−y² − (dxz + dyz)/2 − dz² is +0.01, with z along the axis of Vzz; Ir2's d orbitals hold 7.85 electrons, and dxy + dx²−y² − (dxz + dyz)/2 − dz² is 0.00, with z along the axis of Vzz. These counts move charge from anions to cations, so they compare only between sites with like neighbours, and to about 0.03 electron. A positive imbalance makes Vzz more positive, but uneven p orbitals, which aren't counted, often outweigh it.", "The gradient at Ir1 and Ir2 is less sure than the known error says.", "At Mo, a coarser mesh of k-points may change the gradient by up to a quarter, or by 0.04 × 10²¹ V/m² where it is small.", "The remaining notes are on the crystal's structure and ground state.", "The crystal lies 29 meV per atom above another structure of this formula, a measured one (COD 1523680) in space group P6_3/mmc."]}, "run_times": {"this_property": ["r²SCAN single point with electric field gradients (8 atoms, 3,388 k-points): 2.5 min on 4 vCPUs (Intel Xeon).", "r²SCAN single point with electric field gradients on a coarser k-mesh as a check (8 atoms, 1,600 k-points): 82 s on 4 vCPUs (Intel Xeon).", "r²SCAN single point (8 atoms, 756 k-points): 37 s on 4 vCPUs (Intel Xeon).", "Together these used 18 vCPU-minutes."]}}